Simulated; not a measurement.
{"formula": "Hf", "space_group": "Cmcm", "property": "relaxed structure and formation energy", "method": {"name": "r²SCAN", "program": "dft", "known_error": "On elements in our tests, it missed measured volumes by 1.5% on average. Its competing phases and elements may have used one too. Put on one zero, their energies agreed within 0.13 meV per atom in nine of ten, but about one magnetic run in fifty ended in another state."}, "notes": ["A learned potential took the relaxation's first steps, and DFT finished it. No distortion of lower symmetry was looked for, except any that an order of spins or orbitals brings, so the crystal may be unstable against one.", "The values with spin–orbit coupling rest on a further run, with no atom moved. All the others leave it out.", "The hull is built from a list of measured and predicted phases of these elements, in the same method. Most of those were relaxed by a learned potential and then loosely by DFT, which in a few left the potential's cell as it was.", "In our tests the cohesive energies of 22 transition metals missed by 0.4 eV per atom on average, and a compound carries its elements' errors in proportion.", "The states at the Fermi level are averaged over about 0.1 eV.", "A label such as Hf1 counts that element's sites, in the structure's order.", "The formation energy is relative to hcp Hf."], "structure": {"cell": {"a": 3.101, "b": 11.645, "c": 4.916}, "sites": [["Hf", "4c", 0, 0.0649, 0.25], ["Hf", "4c", 0, 0.3207, 0.25]], "relaxed_in": "r²SCAN", "before_relaxation": {"source": "a calculated one from the Alexandria database", "space_group": "Cmcm", "cell": {"a": 3.109, "b": 11.688, "c": 4.91}, "sites": [["Hf", "4c", 0, 0.0661, 0.25], ["Hf", "4c", 0, 0.3216, 0.25]]}}, "values": {"formation_energy_eV_per_atom": 0.047, "energy_above_hull_meV_per_atom": 47, "cohesive_energy_eV_per_atom": 6.31, "band_gap_eV": 0.0, "states_at_fermi_level_per_eV_per_atom": 0.94, "unenhanced_sommerfeld_coefficient_mJ_per_K2_per_mol_of_atoms": 2.22, "density_g_per_cm3": 13.36, "volume_Å3_per_atom": 22.19, "magnetic_order": "none", "formation_energy_with_spin_orbit_eV_per_atom": 0.049, "band_gap_with_spin_orbit_eV": 0.0, "states_at_fermi_level_with_spin_orbit_per_eV_per_atom": 0.94, "dimensions_of_bonding": 3, "is_polar": false, "nearest_neighbours_Å": {"Hf–Hf": 2.89}, "neighbours": {"Hf1": "11 Hf at 2.89 to 3.24 Å", "Hf2": "13 Hf at 2.98 to 3.34 Å"}}, "measured": ["Measured on Hf (α, A3, P63/mmc): Sommerfeld coefficient 2.21 mJ/(K²·mol of atoms).", "Measured on Hf (phase not stated): Sommerfeld coefficient 2.15 mJ/(K²·mol of atoms) (normal state, high-purity sample, low-temperature calorimetry).", "Measured on Hf (hcp, P63/mmc): band gap 0 eV (a metal, no gap).", "Measured on Hf (P63/mmc): cohesive energy 148.5 kcal/mol, or 6.44 eV per atom (298 K).", "Measured on Hf (P63/mmc): cohesive energy 618.4 kJ/mol (sublimation enthalpy at 298 K).", "Measured on Hf (P63/mmc): cohesive energy 6.35 eV per atom (sublimation energy).", "Measured on Hf (α, hexagonal, P63/mmc): density 13.31 g/cm³ (293 K).", "Measured on Hf (α, P63/mmc): density 13.3 g/cm³.", "Measured on Hf (hcp, P63/mmc): density 13.3 g/cm³ (298 K).", "Measured on Hf (P63/mmc): volume 22.38 Å³/atom (diffraction).", "Measured on Hf (P63/mmc): volume 22.35 Å³/atom (diffraction)."], "notes_on_the_results": {"notes": ["Another structure of this formula, a measured one (COD 1539076) in space group P6_3/mmc, lies 47 meV per atom below the crystal. That structure has a formation energy of 0.000 eV per atom and 22.4 Å³ per atom, and is listed with 2 atoms in its primitive cell. On its own mesh of k-points, that structure's gap is zero in r²SCAN.", "No lower state came from starting with parallel or opposed spins."]}, "run_times": {"relaxation_and_ground_state": ["The learned potential PET-MAD, first guess at the structure, which DFT may not use (4 atoms): 12 s on 4 vCPUs (AMD EPYC).", "r²SCAN single point, 6 runs (4 atoms): from 11 s (135 k-points, spin-polarised) to 23 s (360 k-points, spin-polarised, light settings) on 4 vCPUs (AMD EPYC), summing to 93 s.", "r²SCAN relaxation (4 atoms, 480 k-points, 6 steps): 23 s on 4 vCPUs (AMD EPYC).", "r²SCAN relaxation (4 atoms, 2,352 k-points, 6 steps): 27 s on 16 vCPUs (AMD EPYC).", "r²SCAN single point with band energies (4 atoms, 560 k-points, bands at 418 k-points): 17 s on 4 vCPUs (AMD EPYC).", "r²SCAN single point with density of states (4 atoms, 2,058 k-points): 10 s on 16 vCPUs (AMD EPYC).", "r²SCAN+SOC single point with density of states (4 atoms, 2,058 k-points): 24 s on 16 vCPUs (AMD EPYC).", "Together these used 26 vCPU-minutes."]}}